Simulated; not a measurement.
{"material": "amorphous Hf₈₂Al₁₈ oxide", "nominal_atomic_percent": {"Al": 6.19, "Hf": 28.18, "O": 65.64}, "how_its_cells_were_made": "The learned potential PET-MAD-S 1.6 cooled 6 melts of about 99 atoms (starting temperature 4100 to 4500 K) at 91 to 99 K/ps, with its pressure corrected to DFT's, to 45% of their starting temperature, and then to 300 K in a few ps. VASP, in r²SCAN+rVV10 without spin, then relaxed each glass's atoms and volume at 0 K. Springs kept the hot anions from pairing. So fast a quench leaves more disorder than a real glass has, and the composition may really crystallise or unmix.", "cell": "Number 4 of 6. One cell's values scatter about the glass's.", "atoms_in_the_cell": {"Al": 6, "Hf": 28, "O": 65}, "structure": {"method": "A learned potential's quench, last relaxed in r²SCAN+rVV10 by our DFT code.", "cubic_cell_side_angstrom": 10.659, "positions_angstrom": {"Al": [[1.29, 0.78, 8.8], [3.92, 1.9, 10.05], [0.75, 8.65, 6.92], [10.02, 3.52, 8.1], [7.29, 3.68, 5.91], [0.95, 5.96, 8.44]], "Hf": [[7.73, 10.18, 8.74], [10.41, 9.04, 0.6], [5.09, 1.9, 3.8], [4.32, 4.34, 7.19], [9.95, 0.25, 3.13], [9.65, 1.95, 0.26], [7.08, 0.16, 5.28], [4.36, 0.12, 7.36], [1.18, 5.65, 2.41], [8.94, 5.31, 0.22], [1.23, 8.63, 3.77], [3.27, 7.18, 6.92], [3.05, 8.79, 1.0], [9.5, 3.43, 3.35], [6.53, 7.09, 6.22], [8.65, 7.31, 8.56], [5.89, 6.94, 0.84], [10.47, 0.98, 6.23], [2.27, 3.36, 4.69], [2.09, 1.4, 1.56], [3.31, 4.93, 10.37], [6.4, 3.5, 1.2], [5.1, 8.54, 3.61], [6.95, 2.62, 8.8], [4.61, 5.3, 4.12], [9.66, 6.02, 5.7], [6.8, 10.33, 1.7], [8.72, 7.13, 2.79]], "O": [[0.24, 2.0, 8.0], [6.87, 2.2, 4.9], [6.04, 3.35, 7.22], [5.03, 6.21, 7.54], [3.96, 3.42, 8.92], [3.19, 8.96, 3.22], [3.45, 0.33, 0.59], [5.16, 4.99, 0.49], [0.84, 10.28, 7.52], [0.08, 6.8, 4.06], [8.53, 0.17, 6.68], [1.93, 8.23, 5.63], [2.86, 4.89, 3.15], [9.1, 0.07, 1.15], [3.84, 7.08, 0.14], [9.93, 7.74, 6.8], [6.22, 1.63, 2.01], [1.51, 1.97, 5.76], [9.85, 5.13, 2.13], [5.1, 8.92, 1.41], [4.58, 7.21, 5.16], [5.16, 6.65, 2.75], [0.77, 1.06, 10.46], [6.16, 5.11, 5.45], [8.1, 6.96, 4.72], [0.56, 4.2, 4.01], [3.06, 0.98, 8.68], [7.47, 4.04, 10.07], [6.8, 9.94, 10.41], [9.56, 7.27, 0.87], [1.51, 9.05, 10.39], [9.37, 9.11, 9.41], [8.08, 5.99, 7.12], [1.55, 7.55, 8.0], [4.23, 3.28, 5.25], [7.17, 8.46, 7.75], [8.49, 3.16, 7.31], [5.66, 2.2, 10.33], [7.19, 8.31, 2.32], [8.03, 10.59, 3.54], [1.57, 7.57, 1.99], [7.45, 6.72, 10.05], [9.65, 1.77, 4.52], [5.54, 10.53, 3.42], [2.98, 5.26, 5.84], [10.02, 3.67, 9.89], [8.44, 3.03, 1.59], [0.22, 10.12, 4.85], [8.44, 1.35, 9.42], [4.13, 8.89, 7.45], [8.66, 4.36, 4.9], [10.12, 6.15, 9.34], [0.09, 2.05, 2.15], [4.87, 0.66, 5.6], [2.96, 2.92, 0.51], [1.15, 10.26, 2.2], [9.93, 8.84, 2.77], [5.47, 3.81, 3.0], [1.53, 5.23, 0.53], [7.44, 5.66, 1.72], [2.67, 5.47, 8.48], [0.14, 4.89, 7.2], [6.12, 0.66, 8.04], [3.0, 1.99, 3.29], [6.4, 8.91, 5.25]]}}, "density": {"method": "The volume that VASP's r²SCAN+rVV10 gave after the learned potential's quench.", "known_error": "It was 4% from the measured density (root mean square) in 45 oxide glasses and dense films.", "g_per_cm3": 8.5}, "thermal_conductivity": {"method": "Calculated by the harmonic theory of Allen and Feldman, in r²SCAN+rVV10 without spin, by our plane-wave PAW DFT code. That relaxed the cell's atoms again at its volume, to 0.003 eV/Å, and found its force constants by perturbation theory, at 500 eV and Γ. They were interpolated to 4×4×4 wavevectors, with the long-ranged forces of the Born charges. A mode's diffusivity sums its couplings to the others by the heat flux, and we gave that sum's delta function a Gaussian's standard deviation of 1.2 meV, which is four spacings of the lower half of the modes. The modes have Bose–Einstein statistics, and the structure is frozen at every temperature. Anharmonicity, the long free paths of sound waves, any electrons' heat and a film's interfaces are left out.", "known_error": "It usually reads low, and it failed its check on films. For about 55 bulk oxide glasses at room temperature, it gave a median 0.8 of the measured value, and 0.65 to 1.1 for eight in ten. About a quarter of those were measured as diffusivities, which we multiplied by our own heat capacities. For 19 oxide and nitride films the median was 0.8 too, but that range was 0.5 to 1.6, and it predicted the changes between one laboratory's films no better than assuming none. In–Zn and In–Ga–Zn oxides read 0.45 to 0.75, and no oxide of Hf or Zr could be checked. Other temperatures are nearly unchecked, and the cold values can be much lower still, as Si₃N₄'s was at 100 K.", "at_300_k_w_per_m_k": 0.86, "along_x_y_and_z_at_300_k_w_per_m_k": [0.867, 0.881, 0.833], "by_temperature_w_per_m_k": {"100 K": 0.41, "150 K": 0.571, "200 K": 0.697, "250 K": 0.791, "300 K": 0.86, "400 K": 0.948, "500 K": 0.998, "600 K": 1.03}}, "dielectric_response": {"method": "Perturbation theory in r²SCAN+rVV10 by our DFT code, on a shifted 2×2×2 mesh, with the ions' part from the harmonic modes at Γ. One soft mode can dominate that part in a cell.", "known_error": "These weren't themselves checked against measurements. In 356 oxide cells both constants were a median 2% above those of a method in VASP, whose static constant erred by about 25% against measured oxides. That one was 1.6 to 1.8 times too high for five of nine films with much La or Zr, and only 0.4 to 0.6 of the four highest measured constants, those of Nb₂O₅, SrTa₂O₆, LaLuO₃ and a bismuth borate.", "electronic_dielectric_constant": 4.1, "static_dielectric_constant": 17.5, "mean_born_charges_e": {"Al": 3.08, "Hf": 4.92, "O": -2.4}}, "run_times": ["r²SCAN+rVV10 relaxation, perturbation theory with a field and Allen–Feldman sums in our DFT code (99 atoms): 719 s on 16 vCPUs (AMD EPYC)."]}